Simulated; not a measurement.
{"film": "amorphous InGaZnO₄", "defect": "an oxygen vacancy", "series": "Oxygen vacancies in amorphous InGaZnO₄, from site to site", "method": "Plane-wave PAW DFT in our DFT code, at the one k-point (¼, ¼, ¼) and at the film's own fixed lattice. r²SCAN found the structures, with the middle of a smooth cutoff at 330 eV in the searches and then at 540 eV. HSE06, DD-PBE0 and HISS are single points at those structures, at 510 eV. DD-PBE0 has 1/ε∞ = 0.276 of exact exchange, by the film's calculated ε∞, and HISS is a double range-separated hybrid. An even number of electrons was relaxed without spin, and then tested for a lower magnetic state in r²SCAN, but in the hybrids only at saddles with a narrow gap. \"HSE06, relaxed\" is no single point, but has each structure converged again in HSE06. At each charge DFT relaxed starting structures about the site, and for a full shell that stayed there a learned potential proposed more. The lowest form at the site was taken, which needn't be the lowest in the cell. Where hops were searched, it then settled, step by step, into any lower minimum that it reaches with its electrons kept, either over less than 0.2 eV or, if that minimum is no hop away, by a way no higher than its lowest hop. Values are for the settled form unless they say otherwise. A vacancy lies at that O site of the perfect film which is left over when all O are matched to those by the least movement, so it can move while trapped electrons stay on some of the same metals. An ionised one often settles at another site, and its main level then includes that move. Annealing, which wasn't done, would let an ionised one find lower sites and the glass close up further about it, and so raise its levels. A formation energy has the Fermi level at the conduction edge, counts O from ½O₂ and H from ½H₂ at rest, and has Kumagai and Oba's correction for a charge's images. A level (q/q′) is the Fermi level at which those charges tie. Levels are counted from the same method's conduction edge in the perfect cell, with its atoms at rest, so a negative one is in the gap and a positive one in the band. That edge is at Γ, from a 2×2×2 mesh. Electrons that spread over more than a quarter of the atoms are the band's, and give no value. Atoms' shares and charges, lengths and harmonic wavenumbers are r²SCAN's. A free energy adds the ideal gas and three modes for each atom that comes or goes, and no other change in the film's vibrations or edges. To see whether the glass itself had relaxed, each full shell's form was undone, with any missing O put back in the best of up to 25 holes. A form one hop away wasn't, and may include such a gain. It's the end of one of the lowest few hops, and others may end lower. In, Ga and Zn count as bonded to O within 2.65, 2.35 and 2.5 Å, and to H within 2.45, 2.2 and 2.25. A bond to O is broken or made if it passes that by 0.15 Å on both sides. Coordinates are in Å from the O, the vacant site, the H or the middle of two H.", "film's_making": "The film is modelled by 8 cubic, periodic and stoichiometric cells of 168 atoms, with no surface and no hydrogen of their own. A learned potential cooled each from a melt, at 10 K/ps from 1,900 to 700 K, at no pressure. r²SCAN relaxed the cells to zero pressure, though a cube keeps a shear stress of about 1 GPa, and aged them: it put a vacancy (neutral, and +2) or a proton at each O, or a hydride beside each metal atom, relaxed, undid that and relaxed again, and kept any form that was over 0.04 eV lower with no O–O or metal–metal bond. A wider search can still find lower ones. A sputtered or ALD film isn't made so, and its structure may differ.", "known_errors": "At 34 sites r²SCAN's search was repeated with twice the effort and another seed. Of their 60 forms, 49 kept their energy within 0.05 eV. Seven came out lower, by up to 0.4 eV (about 30% of r²SCAN's gap), and four higher, by up to 0.75. Forms in five compositions were relaxed again in cells eight times as large, in r²SCAN at the lower cutoff and with no new search. Some bare vacancies then gave their electrons to the band, and fell by 0.4 to 1.5 eV (30% of r²SCAN's gap or more), so the small cell can hold forms that a film wouldn't. They were all three neutral ones whose filled level lay within 0.3 eV of the conduction edge, three of 13 from there to 0.7, and seven of nine at +1 within 0.6, but none of 13 deeper forms. With electrons kept at the defect, 39 levels moved by 0.05 eV (root mean square; 4% of that gap), and 81 formation energies by 0.06, but 20 others, in which more than five atoms move over 0.5 Å, by 0.18 (15%). At the same structures, 16 r²SCAN levels differed in VASP by 0.04 eV, and 40 formation energies by 0.07 (root mean squares; 3 and 5% of the gap). From each method's conduction edge, 29 levels lay on average 0.57 eV higher in r²SCAN than in the RPA with G₀W₀'s edge, and 0.40 higher in HSE06 (19 and 14% of G₀W₀'s gap). DD-PBE0's and HISS's differed from the RPA's by 2 and 5% of it (root mean squares), though their gaps are 17% wider. Where the ionised vacancy barely stays at its site, how far it settles depends on the search. ", "lab_check": "We found no measured thermodynamic level or formation energy of this defect in an amorphous film, so those and their trends with composition are unchecked. In crystalline ZnO, each method makes the vacancy deep, with no stable +1 charge, as is observed. Its filled level's depth there was 32% (1.0 eV) less than its absorption peak's energy in HSE06, which misses our bar of 0.8 eV, and 9 to 11% less in DD-PBE0 and HISS. With no bar set, 53 neutral vacancies' filled levels in amorphous InGaZnO₄ were compared with the mean optical depths of states in two sorts of transistor, which were put down to vacancies only by comparison with DFT. On average HSE06's were 17 and 31% too shallow, DD-PBE0's 36 and 13% too deep, and HISS's within 15%. HSE06's gap of amorphous InGaZnO₄ is 21% under measured ones, and DD-PBE0's and HISS's are 8 to 9% over.", "cell": {"atoms": "In24 Ga24 Zn24 O96", "side_Å": 12.92, "film's_density_g/cm³": 5.84}, "site": "cell 3, site 99 (InZn2), an O that was chosen at random, apart from its cell's others", "that_O_in_the_perfect_film": {"its_metals_(and_how_many_O_each_has)": "Zn at 1.93 Å (4 O), Zn at 2.04 Å (5 O), In at 2.12 Å (5 O)", "Bader_charge_e": -1.29, "electron's_potential_energy_over_the_mean_at_O_eV": 0.63, "atoms_within_3.5_Å_xyz": "O 0.00 0.00 0.00; Zn -1.04 -0.42 -1.57; Zn 0.02 -0.26 2.02; In 1.26 1.70 0.20; Ga 0.63 -2.70 0.05; O 0.84 -2.04 1.74; O -0.61 2.64 0.75; Ga -2.06 2.00 -0.30; O 2.00 0.85 1.96; O -1.56 1.50 -2.00; O -1.74 0.55 2.60; O 1.97 -2.31 -1.16; O -0.17 -1.35 -3.00; O -2.78 -1.29 -1.38; O -1.14 -3.19 -0.32; Zn 2.17 -0.86 -2.48"}, "cell's_gap_eV": {"r²SCAN": 1.26, "HSE06": 2.38, "DD-PBE0": 3.33, "HISS": 3.27, "HSE06, relaxed": 2.4}, "calculated_static_permittivity_in_the_correction": 13.1, "charges": [{"charge": "+2", "starting_structures": "28, of which 1 went to another place or bonding", "film's_change": {"furthest_move": "Zn by 1.89 Å", "move_over_0.5_Å": "2 Zn, 11 O, 4 In and 1 Ga", "bonds_broken": "5 In–O, 2 Ga–O and 4 Zn–O", "bonds_made": "3 In–O, 1 Ga–O and 5 Zn–O"}, "atoms_within_3.5_Å_xyz": "O -0.64 1.24 -1.34; Zn -0.75 -0.71 -1.76; O 0.93 -1.47 -1.20; In 1.24 1.82 0.10; Zn 0.24 -0.10 2.34; O 0.87 -1.84 1.72; Ga -1.91 1.92 -0.18; Ga 0.52 -2.67 0.12; O 1.89 0.87 1.83; O -0.54 2.57 0.94; O -1.67 0.50 2.59; O -2.64 -1.29 -1.26; O 2.74 1.22 -1.18; Zn 2.36 -0.69 -2.33", "formation_energy_eV": {"r²SCAN": 2.36, "HSE06": 2.43, "DD-PBE0": 3.26, "HISS": 3.32, "HSE06, relaxed": 2.52}, "of_which_the_images'_correction_in_r²SCAN_eV": 0.33, "a_lower_form_one_hop_away": {"hop": "the vacancy moves", "barrier_in_r²SCAN_eV": 1.4, "formation_energy_eV": {"r²SCAN": 1.96, "HSE06": 2.23, "DD-PBE0": 3.09, "HISS": 3.35, "HSE06, relaxed": 2.28}, "notes": ["This site's list of hops leaves it out, as its search keeps only one for each place and each highest saddle.", "As an exception, this one was undone too, in r²SCAN at the lower cutoff, which showed no gain of the film's own of over 0.05 eV."]}}, {"charge": "+1", "starting_structures": "5, of which 5 gave electrons to the conduction band", "no_form": "r²SCAN found none here, and the hybrids weren't tried."}, {"charge": "0", "starting_structures": "36, of which 9 gave electrons to the conduction band", "trapped_electrons": {"of_the_highest_filled_level": "In with 4 O has 23% (and gains 0.69 e), Zn with 3 O has 14% (and gains 0.30 e)", "closest_of_those_metals": "In–Zn at 3.17 Å, against 3.59 in the perfect film"}, "film's_change": {"furthest_move": "In by 0.32 Å"}, "atoms_within_3.5_Å_xyz": "Zn -0.95 -0.32 -1.56; In 1.14 1.49 0.00; Zn 0.12 -0.09 2.26; O 0.76 -1.81 1.60; O -0.69 2.60 0.74; O 1.91 0.84 1.90; Ga 0.63 -2.77 0.04; O -1.60 1.52 -1.99; Ga -2.16 2.06 -0.31; O -1.71 0.55 2.62; O -0.13 -1.33 -2.94; O 1.98 -2.30 -1.13; O -2.70 -1.23 -1.35; Zn 2.21 -0.85 -2.47; O -1.13 -3.22 -0.35", "trapped_electrons'_Kohn–Sham_level_eV": {"r²SCAN": -0.36, "HSE06": -0.84, "DD-PBE0": -1.64, "HISS": -1.22, "HSE06, relaxed": -1.07}, "formation_energy_eV": {"r²SCAN": 3.46, "HSE06": 3.25, "DD-PBE0": 3.32, "HISS": 3.7, "HSE06, relaxed": 3.26}, "a_lower_form_one_hop_away": {"hop": "the vacancy moves", "barrier_in_r²SCAN_eV": 0.58, "formation_energy_eV": {"r²SCAN": 3.21, "HSE06": 3.03, "DD-PBE0": 3.1, "HISS": 3.52, "HSE06, relaxed": 3.05}}}], "level_(+2/0)_from_the_conduction_edge_eV": {"r²SCAN": 0.55, "HSE06": 0.41, "DD-PBE0": 0.03, "HISS": 0.19, "HSE06, relaxed": 0.37}, "that_level_with_the_lower_forms_one_hop_away_eV": {"r²SCAN": 0.62, "HSE06": 0.4, "DD-PBE0": 0.0, "HISS": 0.08, "HSE06, relaxed": 0.39}, "stable_charge_at_the_conduction_edge,_before_any_hop": {"r²SCAN": "+2", "HSE06": "+2", "DD-PBE0": "+2", "HISS": "+2", "HSE06, relaxed": "+2"}, "those_methods_agree_on_it": true, "notes": ["At charge 0, r²SCAN's search found a way under 0.2 eV high on which it gives electrons to the conduction band."], "note_on_the_runs": "A run of rough relaxations has up to four, with the time of all and the steps of the longest.", "run_times": ["rough r²SCAN relaxations of a search, in our DFT code, 30 runs (167 to 168 atoms): 67 to 1,730 s each on 4 vCPUs (AMD EPYC, Intel Xeon).", "relaxations with a learned potential, and not DFT, 2 runs (167 atoms): 6 to 7 s each on one shared H100.", "rough r²SCAN relaxations of a search, in our DFT code, 3 runs (167 to 168 atoms): 34 to 163 s each on 8 vCPUs (AMD EPYC).", "r²SCAN relaxation and single point, in our DFT code, 5 runs (167 to 168 atoms): 182 to 784 s each on 8 vCPUs (AMD EPYC, Intel Xeon).", "single points in HSE06, DD-PBE0, HISS, with the search for lower states, in our DFT code (167 atoms): 42 s on one H100.", "HSE06 relaxation and single point, in our DFT code (167 atoms): 24 s on one H100.", "single points in HSE06, DD-PBE0, HISS, with the search for lower states, in our DFT code, 3 runs (167 to 168 atoms): 37 to 40 s each on one H200.", "HSE06 relaxation and single point, in our DFT code, 3 runs (167 to 168 atoms): 26 to 29 s each on one H200.", "the molecule O₂ in each method, in our DFT code (2 atoms): 231 s on 8 vCPUs (AMD EPYC).", "r²SCAN force constants by finite differences, in our DFT code (168 atoms): 202 s on 8 vCPUs (AMD EPYC).", "r²SCAN saddle search and single point, in our DFT code (167 atoms): 237 s on 8 vCPUs (AMD EPYC).", "single points in r²SCAN, HSE06, DD-PBE0, HISS, with the search for lower states, in our DFT code (168 atoms): 125 s on one H200.", "single points in HSE06, with the search for lower states, in our DFT code (168 atoms): 37 s on one H200."]}